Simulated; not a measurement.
{"formula": "NbS2", "space_group": "P6_3mc", "property": "one free layer's structure and bands, and the energy to peel it off the crystal", "method": {"name": "r²SCAN+rVV10", "program": "dft", "known_error": "Layers with moments or a Hubbard U are all but untested against measurement, and in our tests of r²SCAN+rVV10 on others its exfoliation energies lay within the wide scatter of measurements for three crystals and 35% under the one measurement for a fourth, and of gapless layers only graphene has been compared, whose work function it put 0.3 eV too low."}, "notes": ["The layer's values leave out spin–orbit coupling.", "The free layer keeps the order of spins that it has within the crystal, and no other was tried.", "r²SCAN can give a metal moments that the real one lacks, so the layer's may be false, and so may the bands that it has with them.", "The shortest contact between the crystal's layers is S–S.", "The layer was relaxed with about 14 Å of vacuum between its images, keeping its symmetry, and wasn't tested for distortions or unstable vibrations. Its cell is converged to about 0.3% by its stress, with any steps made between relaxations in fixed cells.", "The space group and the ground state are the bulk crystal's, as are the sizes of the errors in the later notes, though their warnings about the method hold for the layer too.", "The remaining notes are on the crystal's structure and ground state.", "r²SCAN+rVV10 can give a metal moments that are too large, or that the real one lacks, and can choose the wrong order."], "caution": "The crystal's structure or ground state is in some doubt; see the notes after the results.", "values": {"exfoliation_energy_meV_per_Å2": 22.9, "exfoliation_energy_meV_per_atom": 74, "layer_band_gap_eV": 0.0, "layer_work_function_eV": 6.02, "layer_magnetic_order": "ferromagnetic", "layer_net_moment_μB_per_formula_unit": 0.87, "layer_thickness_between_outermost_nuclei_Å": 3.12, "layer_strain_when_freed_percent": 0.0, "layer_spacing_in_the_crystal_Å": 6.09, "shortest_contact_between_layers_Å": 3.51}, "structure": {"free_layer": {"layer_group_in_its_standard_setting": "p-6m2", "cell": {"a": 3.344, "b": 3.344, "gamma": 120.0}, "columns": ["element", "x", "y", "height_Å", "moment_within_its_sphere_μB"], "atoms": [["Nb", 0.3333, 0.6667, 0.0, 0.47], ["S", 0.6667, 0.3333, -1.56, 0.02], ["S", 0.6667, 0.3333, 1.56, 0.02]], "relaxed_in": "r²SCAN+rVV10"}, "bulk_crystal": {"cell": {"a": 3.344, "c": 24.356}, "sites": [["Nb", "2b", "1/3", "2/3", 0], ["Nb", "2b", "1/3", "2/3", 0.2485], ["S", "2a", 0, 0, 0.0638], ["S", "2a", 0, 0, 0.4358], ["S", "2b", "1/3", "2/3", 0.6846], ["S", "2b", "1/3", "2/3", 0.8126]], "relaxed_in": "r²SCAN+rVV10", "starting_structure": "a calculated one from the Alexandria database"}}, "ground_state": {"method": "r²SCAN+rVV10", "program": "dft", "energy_above_hull_meV_per_atom": 0, "magnetic_order": "ferromagnetic", "kind_of_order_is_decided_in_this_method": false}, "notes_on_the_results": {"notes": ["The remaining notes are on the crystal's structure and ground state.", "The crystal's relaxation moved far from the starting structure.", "The crystal's relaxation began in space group C222_1 with 12 atoms in the primitive cell, and didn't keep that symmetry, though it ended within 0.03 Å of some that it had lacked.", "The magnetic order is undecided, since the lowest states are too close to rank with confidence."]}, "run_times": {"this_property": ["r²SCAN+rVV10 single point, 8 runs (spin-polarised): from 17 s (3 atoms, 289 k-points, cell with vacuum) to 2.4 min (12 atoms, 867 k-points) on 16 vCPUs (AMD EPYC), summing to 10 min.", "r²SCAN+rVV10 single point (3 atoms, 289 k-points, spin-polarised, cell with vacuum): 10 s on 4 vCPUs (AMD EPYC).", "r²SCAN+rVV10 relaxation in a fixed cell, 4 runs (3 atoms, 289 k-points, spin-polarised, cell with vacuum): from 13 s (4 steps) to 17 s (3 steps) on 4 vCPUs (AMD EPYC), summing to 60 s.", "r²SCAN+rVV10 single point with band energies (3 atoms, 289 k-points, bands at 138 k-points, spin-polarised, cell with vacuum): 9 s on 16 vCPUs (AMD EPYC).", "r²SCAN+rVV10 single point with band energies, 2 runs (3 atoms, 289 k-points, spin-polarised, cell with vacuum): 17 s (bands at 77 k-points) and 19 s (bands at 97 k-points) on 4 vCPUs (AMD EPYC).", "Together these used 2.9 vCPU-hours."]}}